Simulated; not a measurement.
{"formula": "Bi2CoTiO6", "space_group": "Pm", "property": "magnetic ordering temperature, exchange couplings and magnons", "method": {"name": "r²SCAN+U (U = 2.3 eV on Co and 1.4 eV on Ti) fit to collinear orders' energies, with a classical Monte Carlo", "program": "The DFT code and UppASD 6.0.2", "known_error": "On oxides and fluorides with a U it was mostly too low, and came within a quarter of the measured ordering temperature for 7 of 9 in our first test but only 1 of 11 in a second, where it gave 0.1 to 2 times the measured one, and it was far too high for a ferromagnetic iodide."}, "notes": ["The couplings are from the energies of collinear orders, with the relaxed crystal held. 20 runs were made, in cells of up to 40 atoms. The k-meshes have 24 to 48 points.", "The magnons are from linear spin-wave theory without anisotropy.", "The Curie–Weiss temperature is much rougher than an ordering temperature, and can have the wrong sign where couplings compete.", "A coupling's neighbours are the number of such pairs that an atom of its first site has, on average.", "With the same couplings, quantum spins S would have mean-field and Curie–Weiss temperatures (S + 1)/S times as large as these classical ones.", "With a U the couplings and magnons may still be too strong. Classical spins order too low, which can hide that in the temperature.", "The values leave out spin–orbit coupling.", "The remaining notes are on the crystal's structure and ground state.", "In our tests on oxides, the gap in r²SCAN with a U missed measured ones by 0.5 eV on average, and was about as often too wide as too narrow.", "With spin–orbit coupling a gap in r²SCAN+U is usually too narrow, so it needn't be nearer the real one than the gap without.", "r²SCAN+U can choose the wrong magnetic order, or give one to a crystal that really has none."], "structure": {"cell": {"a": 4.775, "b": 5.379, "c": 5.398, "beta": 91.08}, "sites": [["Bi", "1a", 0, 0, 0], ["Bi", "1b", 0.0402, 0.5, 0.546], ["Co", "1a", 0.4485, 0, 0.5591], ["Ti", "1b", 0.4376, 0.5, 0.0765], ["O", "1a", 0.8472, 0, 0.6255], ["O", "1b", 0.8069, 0.5, 0.0736], ["O", "2c", 0.2995, 0.258, 0.8271], ["O", "2c", 0.3113, 0.2625, 0.3163]], "relaxed_in": "r²SCAN+U (U = 2.3 eV on Co and 1.4 eV on Ti)", "starting_structure": "a calculated one from the Alexandria database"}, "values": {"neel_temperature_K": 6.6, "mean_field_temperature_K": 11, "curie_weiss_temperature_K": -10, "model_keeps_the_order": true, "magnon_bandwidth_meV": 1.9, "fastest_magnon_speed_km_per_s": 1.1, "slowest_magnon_speed_km_per_s": 0.42, "mean_spins_with_what_they_induce_μB": {"Co": 3.0}, "chief_couplings": [{"pair": "Co–Co", "distance_Å": 4.78, "neighbours": 2, "spins": "opposed", "J_meV": -0.99}, {"pair": "Co–Co", "distance_Å": 5.38, "neighbours": 2, "spins": "opposed", "J_meV": -0.29}, {"pair": "Co–Co", "distance_Å": 5.4, "neighbours": 2, "spins": "opposed", "J_meV": -0.1}, {"pair": "Co–Co", "distance_Å": 7.19, "neighbours": 4, "spins": "parallel", "J_meV": 0.01}, {"pair": "Co–Co", "distance_Å": 7.62, "neighbours": 4, "spins": "parallel", "J_meV": 0.01}]}, "ground_state": {"method": "r²SCAN+U", "program": "dft", "energy_above_hull_meV_per_atom": 45, "magnetic_order": "antiferromagnetic"}, "notes_on_the_results": {"notes": ["They are fitted to E = −Σ J e·e over pairs of unit vectors, so a positive J favours parallel spins. There are 7 couplings, out to 7.6 Å, which take in those of longer bonds. Of the couplings, 2 are too small to tell from none, and taken as none. The fit misses the energies by 0.01 meV per spin, where those energies span 2.8 meV per spin.", "All of one atom's couplings add up to: Co +2.84 meV. In such a sum each counts as positive where it favours this order. In the model, parallel spins lie 2.8 meV per spin above this order, with the structure held.", "In the model this order is stable against every small turn, so no spiral, canting or other order lies lower."]}, "run_times": {"this_property": ["r²SCAN+U single point, 12 runs (20 atoms, spin-polarised): from 44 s (30 k-points) to 65 s (40 k-points) on 4 vCPUs (Intel Xeon), summing to 11 min.", "r²SCAN+U single point, 8 runs (spin-polarised): from 10 s (20 atoms, 48 k-points) to 71 s (40 atoms, 24 k-points) on 16 vCPUs, summing to 4.0 min.", "UppASD, classical Heisenberg Monte Carlo temperature scan with the model's ground state and spin waves (2 spins and 14 couplings per cell, supercells of some thousands of spins): 26 s on 16 vCPUs (AMD EPYC).", "Together these used 1.9 vCPU-hours."]}}